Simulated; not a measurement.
{"formula": "C6H6ClCuNO3", "space_group": "P-1", "property": "electric field gradients and quadrupole couplings", "method": {"name": "r²SCAN+rVV10", "program": "dft", "known_error": "In our tests on 74 crystals, none a known magnet or with a U, 83 quadrupole couplings lay typically 10% from the measured ones, but small ones can be far off, and in four salts with nearly degenerate d orbitals Fe's Mössbauer splittings were mostly 1.6 to 3 times too large."}, "notes": ["The gradients are for atoms at rest. Vzz is the tensor's principal value of largest size. A coupling is the size of eQVzz/h, for the isotope's tabulated quadrupole moment Q (Stone, IAEA, INDC(NDS)-0833, 2021). A site's number counts its element's sites in the structure's order.", "The gradients are those of the magnetic state, whose order, uneven filling of the orbitals or slight distortion can give a site a gradient or an asymmetry that the structure's symmetry forbids. Where it makes a site's atoms differ, the largest is given. An NQR line leaves out the hyperfine field of that order, which would split it.", "Our tests had no ²H, and no ¹⁴N in a molecule. Where water or a CH₃, NH₃ or NH₄ group turns, a measured coupling is an average, and can be far smaller.", "The remaining notes are on the crystal's structure and ground state.", "r²SCAN binds monovalent Cu in oxides too weakly against divalent Cu and the metal, by about 0.1 eV for each Cu atom in our test against measurement. So it makes Cu₂O unstable against CuO and Cu, though the real one is stable. r²SCAN binds monovalent Cu in halides too weakly against divalent Cu and the metal, by 0.3 to 0.5 eV for each Cu atom in our tests against measurement. So it makes the real CuCl, CuBr and CuI unstable, and halides with less Cu too stable.", "Without a U, the gap in r²SCAN+rVV10 of a compound with moments on an open d shell can be several times too narrow.", "r²SCAN+rVV10 can choose the wrong magnetic order, or give one to a crystal that really has none."], "caution": "Some of these results are doubtful; see the notes after them.", "structure": {"cell": {"a": 7.304, "b": 9.684, "c": 11.587, "alpha": 110.93, "beta": 103.81, "gamma": 97.27}, "sites": [["N", "2i", 0.2682, 0.3885, 0.1144], ["N", "2i", 0.228, 0.6071, 0.8782], ["H", "2i", 0.2192, 0.1636, 0.7016], ["H", "2i", 0.1877, 0.174, 0.5663], ["H", "2i", 0.1847, 0.1787, 0.9614], ["H", "2i", 0.1618, 0.0339, 0.1012], ["H", "2i", 0.1524, 0.521, 0.5611], ["H", "2i", 0.1447, 0.4038, 0.7183], ["H", "2i", 0.3356, 0.9571, 0.8825], ["H", "2i", 0.3533, 0.5894, 0.277], ["H", "2i", 0.3414, 0.4623, 0.4295], ["H", "2i", 0.3088, 0.8197, 0.0276], ["H", "2i", 0.522, 0.0659, 0.6346], ["H", "2i", 0.5097, 0.1688, 0.5538], ["Cu", "2i", 0.1456, 0.8784, 0.3957], ["Cu", "2i", 0.2495, 0.4989, 0.9971], ["C", "2i", 0.2181, 0.236, 0.0655], ["C", "2i", 0.2049, 0.1569, 0.1428], ["C", "2i", 0.2725, 0.8285, 0.6232], ["C", "2i", 0.1886, 0.5922, 0.6634], ["C", "2i", 0.1839, 0.5256, 0.7505], ["C", "2i", 0.2464, 0.7494, 0.7103], ["C", "2i", 0.2471, 0.2379, 0.276], ["C", "2i", 0.2332, 0.1573, 0.3636], ["C", "2i", 0.2896, 0.8342, 0.8432], ["C", "2i", 0.3125, 0.467, 0.2426], ["C", "2i", 0.3047, 0.3955, 0.3263], ["C", "2i", 0.2761, 0.7594, 0.9237], ["O", "2i", 0.1265, 0.1245, 0.6144], ["O", "2i", 0.1539, 0.7686, 0.5081], ["O", "2i", 0.4076, 0.9435, 0.6709], ["O", "2i", 0.1404, 1.0198, 0.3091], ["O", "2i", 0.3131, 0.2314, 0.4838], ["O", "2i", 0.4, 0.8584, 0.3851], ["Cl", "2i", 0.0446, 0.6715, 0.1364], ["Cl", "2i", 0.4535, 0.3247, 0.8692]], "relaxed_in": "r²SCAN+rVV10", "starting_structure": "a measured one from the Crystallography Open Database"}, "values": {"sites": {"N1": {"Vzz_1e21_V_per_m2": -5.68, "asymmetry": 0.2, "isotope": "14N", "quadrupole_coupling_size_MHz": 2.81, "highest_NQR_line_MHz": 2.25}, "N2": {"Vzz_1e21_V_per_m2": -5.57, "asymmetry": 0.17, "isotope": "14N", "quadrupole_coupling_size_MHz": 2.75, "highest_NQR_line_MHz": 2.18}, "H1": {"Vzz_1e21_V_per_m2": 3.63, "asymmetry": 0.11, "isotope": "2H", "quadrupole_coupling_size_MHz": 0.251, "highest_NQR_line_MHz": 0.195}, "H2": {"Vzz_1e21_V_per_m2": 2.77, "asymmetry": 0.15, "isotope": "2H", "quadrupole_coupling_size_MHz": 0.192, "highest_NQR_line_MHz": 0.151}, "H3": {"Vzz_1e21_V_per_m2": 2.8, "asymmetry": 0.08, "isotope": "2H", "quadrupole_coupling_size_MHz": 0.193, "highest_NQR_line_MHz": 0.149}, "H4": {"Vzz_1e21_V_per_m2": 2.87, "asymmetry": 0.04, "isotope": "2H", "quadrupole_coupling_size_MHz": 0.198, "highest_NQR_line_MHz": 0.151}, "H5": {"Vzz_1e21_V_per_m2": 2.89, "asymmetry": 0.04, "isotope": "2H", "quadrupole_coupling_size_MHz": 0.2, "highest_NQR_line_MHz": 0.152}, "H6": {"Vzz_1e21_V_per_m2": 2.86, "asymmetry": 0.07, "isotope": "2H", "quadrupole_coupling_size_MHz": 0.198, "highest_NQR_line_MHz": 0.152}, "H7": {"Vzz_1e21_V_per_m2": 2.86, "asymmetry": 0.05, "isotope": "2H", "quadrupole_coupling_size_MHz": 0.198, "highest_NQR_line_MHz": 0.151}, "H8": {"Vzz_1e21_V_per_m2": 2.73, "asymmetry": 0.08, "isotope": "2H", "quadrupole_coupling_size_MHz": 0.189, "highest_NQR_line_MHz": 0.146}, "H9": {"Vzz_1e21_V_per_m2": 2.9, "asymmetry": 0.03, "isotope": "2H", "quadrupole_coupling_size_MHz": 0.2, "highest_NQR_line_MHz": 0.152}, "H10": {"Vzz_1e21_V_per_m2": 2.76, "asymmetry": 0.08, "isotope": "2H", "quadrupole_coupling_size_MHz": 0.191, "highest_NQR_line_MHz": 0.147}, "H11": {"Vzz_1e21_V_per_m2": 2.79, "asymmetry": 0.17, "isotope": "2H", "quadrupole_coupling_size_MHz": 0.193, "highest_NQR_line_MHz": 0.153}, "H12": {"Vzz_1e21_V_per_m2": 3.47, "asymmetry": 0.12, "isotope": "2H", "quadrupole_coupling_size_MHz": 0.24, "highest_NQR_line_MHz": 0.187}, "Cu1": {"Vzz_1e21_V_per_m2": -12.5, "asymmetry": 0.13, "Vzz_axis": "at 82° to its shortest bond (to O)", "isotope": "63Cu", "quadrupole_coupling_size_MHz": 66.4, "highest_NQR_line_MHz": 33.3}, "Cu2": {"Vzz_1e21_V_per_m2": -13.0, "asymmetry": 0.42, "Vzz_axis": "at 89° to its shortest bond (to N)", "isotope": "63Cu", "quadrupole_coupling_size_MHz": 69.0, "highest_NQR_line_MHz": 35.5}, "C1": {"Vzz_1e21_V_per_m2": 3.11, "asymmetry": 0.93}, "C2": {"Vzz_1e21_V_per_m2": 2.98, "asymmetry": 0.04}, "C3": {"Vzz_1e21_V_per_m2": 3.49, "asymmetry": 0.38}, "C4": {"Vzz_1e21_V_per_m2": 2.93, "asymmetry": 0.04}, "C5": {"Vzz_1e21_V_per_m2": 3.31, "asymmetry": 0.89}, "C6": {"Vzz_1e21_V_per_m2": 3.46, "asymmetry": 0.3}, "C7": {"Vzz_1e21_V_per_m2": 3.31, "asymmetry": 0.38}, "C8": {"Vzz_1e21_V_per_m2": 3.75, "asymmetry": 0.33}, "C9": {"Vzz_1e21_V_per_m2": 2.84, "asymmetry": 0.06}, "C10": {"Vzz_1e21_V_per_m2": 3.39, "asymmetry": 0.91}, "C11": {"Vzz_1e21_V_per_m2": 3.04, "asymmetry": 0.03}, "C12": {"Vzz_1e21_V_per_m2": 3.1, "asymmetry": 0.92}, "O1": {"Vzz_1e21_V_per_m2": -13.2, "asymmetry": 0.59, "isotope": "17O", "quadrupole_coupling_size_MHz": 8.15, "highest_NQR_line_MHz": 2.31}, "O2": {"Vzz_1e21_V_per_m2": 10.4, "asymmetry": 0.77, "isotope": "17O", "quadrupole_coupling_size_MHz": 6.46, "highest_NQR_line_MHz": 1.77}, "O3": {"Vzz_1e21_V_per_m2": -13.5, "asymmetry": 0.41, "isotope": "17O", "quadrupole_coupling_size_MHz": 8.37, "highest_NQR_line_MHz": 2.44}, "O4": {"Vzz_1e21_V_per_m2": -10.5, "asymmetry": 0.91, "isotope": "17O", "quadrupole_coupling_size_MHz": 6.47, "highest_NQR_line_MHz": 1.74}, "O5": {"Vzz_1e21_V_per_m2": -13.0, "asymmetry": 0.51, "isotope": "17O", "quadrupole_coupling_size_MHz": 8.02, "highest_NQR_line_MHz": 2.3}, "O6": {"Vzz_1e21_V_per_m2": -13.9, "asymmetry": 0.49, "isotope": "17O", "quadrupole_coupling_size_MHz": 8.6, "highest_NQR_line_MHz": 2.48}, "Cl1": {"Vzz_1e21_V_per_m2": 10.1, "asymmetry": 0.79, "isotope": "35Cl", "quadrupole_coupling_size_MHz": 20.0, "highest_NQR_line_MHz": 11.0}, "Cl2": {"Vzz_1e21_V_per_m2": 11.2, "asymmetry": 0.46, "isotope": "35Cl", "quadrupole_coupling_size_MHz": 22.1, "highest_NQR_line_MHz": 11.4}}}, "ground_state": {"method": "r²SCAN+rVV10", "program": "dft", "energy_above_hull_meV_per_atom": 192, "magnetic_order": "antiferromagnetic"}, "notes_on_the_results": {"notes": ["By Löwdin's projections, Cu1's d orbitals hold 9.26 electrons, and dxy + dx²−y² − (dxz + dyz)/2 − dz² is −0.64, with z along the axis of Vzz; Cu2's d orbitals hold 9.36 electrons, and dxy + dx²−y² − (dxz + dyz)/2 − dz² is −0.53, with z along the axis of Vzz. These counts move charge from anions to cations, so they compare only between sites with like neighbours, and to about 0.03 electron. A positive imbalance makes Vzz more positive, but uneven p orbitals, which aren't counted, often outweigh it.", "Where the asymmetry is near 1, Vzz's sign and axis say little.", "The remaining notes are on the crystal's structure and ground state.", "The crystal's relaxation moved far from the starting structure.", "Its volume ends 8% smaller and its cell's b ends 8% shorter than in the measured structure from which it began."]}, "run_times": {"this_property": ["r²SCAN+rVV10 single point with electric field gradients (72 atoms, 60 k-points, spin-polarised): 5.9 min on 16 vCPUs (AMD EPYC).", "r²SCAN+rVV10 single point (72 atoms, 60 k-points, spin-polarised): 6.4 min on 16 vCPUs (AMD EPYC).", "Together these used 3.3 vCPU-hours."]}}